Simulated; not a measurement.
{"formula": "TiPd", "space_group": "Pmma", "property": "altermagnetism and spin splitting", "method": {"name": "r²SCAN", "program": "dft", "known_error": "Its classing of a given order agreed with a second analysis for all 137 antiferromagnets in our tests, so it is as sure as the calculated order and structure."}, "notes": ["The remaining notes are on the crystal's structure and ground state.", "A real form can lie above another if it is made at high pressure or temperature. DFT can also misrank two forms, as r²SCAN puts rutile above anatase, and hcp Co above bcc.", "r²SCAN can give a metal moments that are too large, or that the real one lacks, and can choose the wrong order."], "caution": "The crystal's structure or ground state is in some doubt; see the notes after the results.", "values": {"is_altermagnet": false, "largest_spin_moment_within_a_sphere_μB": 0.7}, "structure": {"cell": {"a": 4.508, "b": 2.837, "c": 4.856}, "sites": [["Ti", "2e", 0.25, 0, 0.1934], ["Pd", "2f", 0.25, 0.5, 0.6822]], "relaxed_in": "r²SCAN", "starting_structure": "a calculated one from the Materials Project"}, "ground_state": {"method": "r²SCAN", "program": "dft", "energy_above_hull_meV_per_atom": 6, "magnetic_order": "antiferromagnetic", "kind_of_order_is_decided_in_this_method": false}, "notes_on_the_results": {"notes": ["In the calculated order, spins are parallel out to 2.93 Å, and opposed in all of the Ti–Ti pairs at 3.73 Å and in none at 4.08 Å. The real crystal's pattern can be another.", "It isn't an altermagnet, since a translation takes one spin's atoms to the other's, which makes the two spins' bands the same at every k-point. None of the orders that were searched is one.", "The remaining notes are on the crystal's structure and ground state.", "The crystal lies 6 meV per atom above another structure of this formula, one built by analogy in space group P31m.", "The magnetic order is undecided, since the lowest states are too close to rank with confidence."]}}